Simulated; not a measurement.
{"formula": "MgMn2C", "space_group": "P6_3/mmc", "property": "electric field gradients and quadrupole couplings", "method": {"name": "r²SCAN", "program": "dft", "known_error": "In our tests on 74 crystals, none a known magnet or with a U, 83 quadrupole couplings lay typically 10% from the measured ones, but small ones can be far off, and in four salts with nearly degenerate d orbitals Fe's Mössbauer splittings were mostly 1.6 to 3 times too large."}, "notes": ["The gradients are for atoms at rest. Vzz is the tensor's principal value of largest size. A coupling is the size of eQVzz/h, for the isotope's tabulated quadrupole moment Q (Stone, IAEA, INDC(NDS)-0833, 2021).", "The gradients are those of the magnetic state, whose order, uneven filling of the orbitals or slight distortion can give a site a gradient or an asymmetry that the structure's symmetry forbids. Where it makes a site's atoms differ, the largest is given. An NQR line leaves out the hyperfine field of that order, which would split it.", "The remaining notes are on the crystal's structure and ground state.", "r²SCAN can give a metal moments that are too large, or that the real one lacks, and can choose the wrong order."], "caution": "Some of these results are doubtful; see the notes after them.", "values": {"sites": {"Mg": {"Vzz_1e21_V_per_m2": -1.28, "asymmetry": 0.0, "isotope": "25Mg", "quadrupole_coupling_size_MHz": 6.15, "highest_NQR_line_MHz": 1.85}, "Mn": {"Vzz_1e21_V_per_m2": 0.76, "asymmetry": 0.0, "Vzz_axis": "along c", "isotope": "55Mn", "quadrupole_coupling_size_MHz": 6.07, "highest_NQR_line_MHz": 1.82}, "C": {"Vzz_1e21_V_per_m2": 0.47, "asymmetry": 0.0}}}, "structure": {"cell": {"a": 2.945, "c": 13.666}, "sites": [["Mg", "2c", "1/3", "2/3", 0.25], ["Mn", "4f", "1/3", "2/3", 0.5763], ["C", "2a", 0, 0, 0]], "relaxed_in": "r²SCAN", "starting_structure": "a calculated one from the Alexandria database"}, "ground_state": {"method": "r²SCAN", "program": "dft", "energy_above_hull_meV_per_atom": 56, "magnetic_order": "antiferromagnetic"}, "notes_on_the_results": {"notes": ["By Löwdin's projections, Mn's d orbitals hold 5.77 electrons, and dxy + dx²−y² − (dxz + dyz)/2 − dz² is −0.01, with z along the axis of Vzz. These counts move charge from anions to cations, so they compare only between sites with like neighbours, and to about 0.03 electron. A positive imbalance makes Vzz more positive, but uneven p orbitals, which aren't counted, often outweigh it.", "At Mg and C, a coarser mesh of k-points may change the gradient by up to a quarter, or by 0.04 × 10²¹ V/m² where it is small."]}, "run_times": {"this_property": ["r²SCAN single point with electric field gradients, 2 runs (8 atoms, spin-polarised): 30 s (2,420 k-points) and 51 s (4,704 k-points) on 16 vCPUs (AMD EPYC).", "r²SCAN single point (8 atoms, 1,156 k-points, spin-polarised): 20 s on 16 vCPUs (AMD EPYC).", "Together these used 27 vCPU-minutes."]}}